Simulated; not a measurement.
{"formula": "GeSi", "space_group": "F-43m", "property": "a dopant's or impurity's charge states, levels and formation energy", "of": {"defect": "Co on Ge's site"}, "series": ["Guests on Ge's site in GeSi (F-43m)", "Co on Ge's site in different crystals"], "results": {"r²SCAN": {"method": {"name": "r²SCAN supercell at one k-point, searched from several starting structures in PBEsol, corrected for its size, and set against HSE06's band edges, with the energies of the states that are stable or nearly so from a larger supercell of 128 atoms at four k-points", "program": "VASP 6.6.1 for the supercells and the alignment of the band edges, and our DFT code for the host's permittivities, gap in HSE06 and competing phases, with our own scripts for the search, the relaxations and the size correction", "known_error": "As it's run here, against 45 measured levels of 3d metals on a site (19 in Si or Ge), this method was 0.21 eV off on average, or 17% of the gap (101% at worst), and mostly too high, where guessing mid-gap is 24% off. Any that it didn't find in the gap (8) count as at its edge. That missed our pass mark, since it often mistook the change from one guest to another. As it's run here, 30 levels of 3d metals were 0.19 eV from measured ones on average, or 22% of their mean depth, and mostly too high. Any that it didn't find in the gap (1) count as at its edge. The tests of the method as it's run here weren't blind: the calculation, and our rules for which values count, were refined after results on those cases had been seen, though nothing was fitted to them. With earlier builds and no larger supercell, a blind test passed our mark on 28 levels of Ti to Cu, nearly all in tetrahedral semiconductors, whose depths were 0.18 eV from measured ones on average (21% of the mean depth), though both in gaps of over 3.5 eV were 0.8 eV too high. Formation energies were checked only for 8 interstitial 3d metals in Si, and were 0.43 eV (16%) from measured ones on average, and mostly too low.", "formation_energies": "They are VASP's, all raised by 0.04 eV, which is our DFT code's difference from it on single points at a charge of −1, each with its own elements. That is because VASP's PAW files here are lighter."}, "values": {"host_band_gap_in_HSE06_eV": 1.09, "stable_charges": [1, 0, -1, -2], "transition_levels": [{"charges": "+1/0", "above_valence_band_eV": 0.07, "below_conduction_band_eV": 1.03}, {"charges": "0/-1"}, {"charges": "-1/-2", "below_conduction_band_eV": 0.16}], "formation_energy_with_fermi_level_at_valence_band_top_eV": {"+1": 2.9, "0": 2.96, "-1": 3.47, "-2": 4.4, "-3": 6.17}, "formation_energy_with_fermi_level_in_mid_gap_eV": 2.92, "growth_for_these_energies": {"favours_the_defect": "most", "chemical_potentials_from_elements_at_0_K_eV": {"Co": -1.23, "Ge": 0.0}, "in_equilibrium_with": ["the phases into which the crystal would decompose, in its place", "elemental Ge", "elemental Si", "solid CoSi₂ from the Materials Project"]}, "unpaired_electrons": {"+1": 0, "0": 1, "-1": 2, "-2": null}, "capture_of_a_carrier": {"check_of_the_relaxation_energy": {"method": "r²SCAN in VASP, on its own structures, corrected for each cell's size", "in_the_first_supercell_at_one_k_point_eV": 0.17, "in_128_atoms_with_four_k_points_eV": 0.08, "note": "With those four the defect's level is a partly filled band, which can hide a real Jahn–Teller distortion, so that cell's value may itself be too low."}, "doubt": "In r²SCAN a larger supercell with four k-points makes the relaxation energy 53% lower. With those four the defect's level is a partly filled band, which can hide a real Jahn–Teller distortion, so that cell's value may itself be too low. Neither cell's value is known to be right. This capture's own is the first cell's, so it and the distance, Huang–Rhys factor, barrier and emission that go with it can't be trusted. The zero-phonon line doesn't depend on it.", "charge_before": 0, "captures": "electron", "relaxation_energy_eV": 0.17, "mean_phonon_energy_meV": 32, "huang_rhys_factor": null, "classical_barrier_to_nonradiative_capture_eV": null, "emission_peak_if_radiative_eV": null, "emission_width_at_300_K_eV": null}}, "bader_charges": {"method": "Bader's partition of r²SCAN's density in our DFT code, on VASP's structures and spins, in units of e. They are usually much smaller than formal charges.", "by_the_cell's_charge": {"+1": {"guest": -0.55, "atom_that_it_replaces": -0.35, "nearest_neighbours": [{"element": "Si", "count": 4, "mean_charge": 0.37, "in_the_perfect_crystal": 0.35}]}, "0": {"guest": -0.52, "atom_that_it_replaces": -0.35, "nearest_neighbours": [{"element": "Si", "count": 4, "mean_charge": 0.38, "in_the_perfect_crystal": 0.35}]}, "−1": {"guest": -0.41, "atom_that_it_replaces": -0.35, "nearest_neighbours": [{"element": "Si", "count": 4, "mean_charge": 0.39, "in_the_perfect_crystal": 0.35}]}, "−2": {"guest": -0.37, "atom_that_it_replaces": -0.35, "nearest_neighbours": [{"element": "Si", "count": 4, "mean_charge": 0.4, "in_the_perfect_crystal": 0.35}]}}}, "second_code": {"method": "Our DFT code repeated the stable states in r²SCAN as single points on VASP's structures and spins, with its own PAW files and its own energies of the elements. It then searched each for a lower electronic state, with the spin free and the atoms held. The structures, the band edges, any change in a larger supercell and any hydrogen-like estimate are taken from the first calculation, so those aren't checked.", "levels_above_valence_band": {"(+1/0)": {"VASP_eV": 0.07, "dft_eV": 0.06, "difference_as_percent_of_the_gap": -0.8}, "(0/−1)": {"difference_as_percent_of_the_gap": -0.9}, "(−1/−2)": {"difference_as_percent_of_the_gap": -0.6}}, "formation_energy_from_the_elements_in_mid_gap": {"difference_as_percent": 2.4}, "search_by_charge": {"+1": "It found no state more than 0.05 eV lower.", "0": "It found no state more than 0.05 eV lower.", "−1": "It found no state more than 0.05 eV lower.", "−2": "It found no state more than 0.05 eV lower."}}, "g0w0": {"method": "Our DFT code ran G₀W₀ from r²SCAN, without spin–orbit coupling, on the host's own cell, with a k-mesh of 4×4×4, and on the defect's closed shells, with the supercell's 54 sites and one k-point. A closed shell's quasiparticle gives the level with the atoms held, and our own code corrects that for the cell's size, taking its charge as a point. VASP's energy of the relaxation that follows is added where an electron leaves, and subtracted where one arrives. A level that takes several electrons at once is the mean of its steps. These levels weren't converged in the cell's size or checked against measurements, and a d or f level can depend strongly on the functional from which G₀W₀ starts.", "host's_gap_eV": 1.18, "levels": {"(+1/0)": {"r²SCAN's_level_as_percent_of_HSE06's_gap": 6, "G₀W₀'s_level_above_its_valence_band_eV": 0.21, "as_percent_of_its_gap": 18, "steps": [{"from_charge": 1, "to_charge": 0, "G₀W₀'s_level_with_the_atoms_held_eV": 0.17, "r²SCAN's_relaxation_energy_eV": 0.16, "change_in_a_larger_supercell_eV": 0.21}]}}}}, "HSE06": {"method": {"name": "HSE06 supercell at one k-point, with the atoms relaxed from where r²SCAN left them after a search in PBEsol, and corrected for its size, with r²SCAN's changes of energy in a larger supercell of 128 atoms at four k-points", "program": "Our DFT code, after the semilocal runs in VASP 6.6.1, with our own scripts for the search, the relaxations and the size correction", "known_error": "As it's run here, against 45 measured levels of 3d metals on a site (19 in Si or Ge), this method was 0.18 eV off on average, or 16% of the gap (101% at worst), where guessing mid-gap is 24% off. Any that it didn't find in the gap (7) count as at its edge. That missed our pass mark, since it often mistook the change from one guest to another. As it's run here, 30 levels of 3d metals were 0.18 eV from measured ones on average, or 21% of their mean depth. Any that it didn't find in the gap (5) count as at its edge. The tests of the method as it's run here weren't blind: the calculation, and our rules for which values count, were refined after results on those cases had been seen, though nothing was fitted to them."}, "values": {"host_band_gap_eV": 1.09, "stable_charges": [0, -1, -2], "transition_levels": [{"charges": "0/-1", "below_conduction_band_eV": 0.77}, {"charges": "-1/-2", "below_conduction_band_eV": 0.36}], "capture_of_a_carrier": {"check_of_the_relaxation_energy": {"method": "r²SCAN in VASP, on its own structures, corrected for each cell's size", "in_the_first_supercell_at_one_k_point_eV": 0.11, "in_128_atoms_with_four_k_points_eV": 0.04, "note": "With those four the defect's level is a partly filled band, which can hide a real Jahn–Teller distortion, so that cell's value may itself be too low."}, "doubt": "In r²SCAN a larger supercell with four k-points makes the relaxation energy 64% lower. With those four the defect's level is a partly filled band, which can hide a real Jahn–Teller distortion, so that cell's value may itself be too low. Neither cell's value is known to be right. This capture's own is the first cell's, so it and the distance, Huang–Rhys factor, barrier and emission that go with it can't be trusted. The zero-phonon line doesn't depend on it.", "charge_before": -2, "captures": "hole", "relaxation_energy_eV": 0.11, "mean_phonon_energy_meV": 36, "huang_rhys_factor": null, "classical_barrier_to_nonradiative_capture_eV": null, "emission_peak_if_radiative_eV": null, "emission_width_at_300_K_eV": null}}}, "DD-RSH-CAM": {"method": {"name": "DD-RSH-CAM supercell at one k-point, with the atoms relaxed from where r²SCAN left them after a search in PBEsol, and also from where the other hybrid did, and corrected for its size, with r²SCAN's changes of energy in a larger supercell of 128 atoms at four k-points", "program": "Our DFT code, after the semilocal runs in VASP 6.6.1, with our own scripts for the search, the relaxations and the size correction", "known_error": "As it's run here, against 42 measured levels of 3d metals on a site (19 in Si or Ge), this method was 0.23 eV off on average, or 19% of the gap (89% at worst), where guessing mid-gap is 24% off. Any that it didn't find in the gap (7) count as at its edge. That missed our pass mark, since it often mistook the change from one guest to another. It gave no value for 3 more. As it's run here, 27 levels of 3d metals were 0.44 eV from measured ones on average, or 51% of their mean depth. We count that as a miss. Any that it didn't find in the gap (7) count as at its edge. It gave no value for 3 more, which may be the harder ones. The tests of the method as it's run here weren't blind: the calculation, and our rules for which values count, were refined after results on those cases had been seen, though nothing was fitted to them."}, "values": {"host_band_gap_eV": 1.01, "stable_charges": [0, -1, -2], "transition_levels": [{"charges": "0/-1", "below_conduction_band_eV": 0.7}, {"charges": "-1/-2", "below_conduction_band_eV": 0.34}], "capture_of_a_carrier": {"check_of_the_relaxation_energy": {"method": "r²SCAN in VASP, on its own structures, corrected for each cell's size", "in_the_first_supercell_at_one_k_point_eV": 0.11, "in_128_atoms_with_four_k_points_eV": 0.04, "note": "With those four the defect's level is a partly filled band, which can hide a real Jahn–Teller distortion, so that cell's value may itself be too low."}, "doubt": "In r²SCAN a larger supercell with four k-points makes the relaxation energy 64% lower. With those four the defect's level is a partly filled band, which can hide a real Jahn–Teller distortion, so that cell's value may itself be too low. Neither cell's value is known to be right. This capture's own is the first cell's, so it and the distance, Huang–Rhys factor, barrier and emission that go with it can't be trusted. The zero-phonon line doesn't depend on it.", "charge_before": -2, "captures": "hole", "relaxation_energy_eV": 0.13, "mean_phonon_energy_meV": 38, "huang_rhys_factor": null, "classical_barrier_to_nonradiative_capture_eV": null, "emission_peak_if_radiative_eV": null, "emission_width_at_300_K_eV": null}}}}, "formation_energy_from_the_elements_in_mid_gap": {"about": "The guest comes from its element at 0 K, and any atom that it replaces returns to its own, so no compound limits their chemical potentials. The Fermi level is in the middle of HSE06's gap, and each method has its own lowest charge there. The elements have r²SCAN's structures and magnetic orders in each method, but for weak moments and moves worth under 0.05 eV, and any change that r²SCAN found in a larger supercell is added in each. Unless it's noted otherwise, the r²SCAN and rev-vdW-DF2 values are VASP's, shifted by our DFT code's difference from it on single points in r²SCAN. The HSE06 value comes from the same code and supercells as its levels, with no dispersion forces. The rev-vdW-DF2 value comes from single points in VASP on r²SCAN's structures and spins, at each charge within 0.5 eV of the lowest in r²SCAN. HSE06's and rev-vdW-DF2's formation energies haven't been checked against measurements. The charge in mid-gap is −1 in r²SCAN, −1 in HSE06, 0 in rev-vdW-DF2. HSE06's value rests on elemental Co, and a hybrid is poorly suited to a magnetic metal.", "r²SCAN": {"program": "VASP, shifted towards our DFT code", "charge": -1}, "HSE06": {"program": "our DFT code", "charge": -1, "by_charge_with_fermi_level_at_valence_band_top_eV": {"0": 1.9, "−2": 2.96}}, "rev-vdW-DF2": {"program": "VASP, shifted towards our DFT code", "charge": 0, "energy_eV": 1.27}}, "explaining_quantities": {"about": "These are for the first supercell, and the charges that came out stable, except those whose energy is only an estimate. Each functional relaxes from the last one's structure, and stops once it's predicted to gain under 8 meV more (16 in r²SCAN, after its first step), so distances may be a few hundredths of an Å off its own minimum, or still the last one's. One k-point can split bonds that should be equal, by as much as 6% for a soft centre in a narrow gap, and so a splitting of that size doesn't show a real distortion. A guest's move off its site may be false too. Orbitals are Kohn–Sham ones at the supercell's one k-point, which misses the band edges, and count from that functional's own valence-band top with no correction for the cell's charge, so they aren't transition levels. The nearest atoms needn't all be bonded.", "host_band_edges_on_r²SCAN's_structure_with_the_mean_potentials_aligned": {"r²SCAN": {"valence_band_top_eV": 0.0, "conduction_band_bottom_eV": 0.78}, "HSE06": {"valence_band_top_eV": -0.21, "conduction_band_bottom_eV": 0.89}}, "host_static_permittivity_in_r²SCAN_principal_values": [13.0, 13.0, 13.0], "r²SCAN": {"moments_and_shares": "within VASP's atomic spheres", "nearest_atoms_of_the_replaced_atom_Å": {"Si": [2.4, 2.4, 2.41, 2.4]}, "by_charge": {"+1": {"nearest_atoms_Å": {"Si": [2.24, 2.25, 2.26, 2.26]}, "guest_off_its_site_Å": 0.11, "largest_move_of_a_host_atom_Å": 0.23, "the_cell's_moment_μB": 0, "highest_filled_orbital": {"eV": -0.44, "percent_on_the_guest": 14}, "lowest_empty_orbital": {"eV": 0.01, "percent_on_the_guest": 49}}, "0": {"nearest_atoms_Å": {"Si": [2.25, 2.25]}, "guest_off_its_site_Å": 0.03, "largest_move_of_a_host_atom_Å": 0.21, "the_cell's_moment_μB": 1, "moment_on_the_guest_μB": 0.74, "highest_filled_orbital": {"eV": -0.37, "percent_on_the_guest": 14}, "lowest_empty_orbital": {"percent_on_the_guest": 40}}, "-1": {"nearest_atoms_Å": {"Si": [2.22, 2.22, 2.25, 2.26]}, "guest_off_its_site_Å": 0.02, "largest_move_of_a_host_atom_Å": 0.18, "the_cell's_moment_μB": 2, "moment_on_the_guest_μB": 1.27, "highest_filled_orbital": {"eV": -0.03, "percent_on_the_guest": 33}, "lowest_empty_orbital": {"eV": 0.66, "percent_on_the_guest": 60}}, "-2": {"is_settled": false, "nearest_atoms_Å": {"Si": [2.21, 2.21, 2.22, 2.22]}, "guest_off_its_site_Å": 0.06, "largest_move_of_a_host_atom_Å": 0.23, "the_cell's_moment_μB": 3, "moment_on_the_guest_μB": 1.56, "highest_filled_orbital": {"eV": 0.52, "percent_on_the_guest": 27}, "lowest_empty_orbital": {"eV": 0.9, "percent_on_the_guest": 60}}}}, "HSE06": {"moments_and_shares": "Hirshfeld's and Voronoi's, in our DFT code", "nearest_atoms_of_the_replaced_atom_Å": {"Si": [2.4, 2.4, 2.41, 2.4]}, "by_charge": {"0": {"nearest_atoms_Å": {"Si": [2.33, 2.33, 2.34, 2.34]}, "guest_off_its_site_Å": 0.01, "largest_move_of_a_host_atom_Å": 0.14, "the_cell's_moment_μB": 1, "moment_on_the_guest_μB": 1.75, "highest_filled_orbital": {"eV": -0.35, "percent_on_the_guest": 7}, "lowest_empty_orbital": {"eV": 0.46, "percent_on_the_guest": 18}}, "-1": {"nearest_atoms_Å": {"Si": [2.3, 2.3, 2.3, 2.31]}, "guest_off_its_site_Å": 0.02, "largest_move_of_a_host_atom_Å": 0.13, "the_cell's_moment_μB": 2, "moment_on_the_guest_μB": 1.95, "highest_filled_orbital": {"eV": -0.14, "percent_on_the_guest": 16}, "lowest_empty_orbital": {"eV": 0.9, "percent_on_the_guest": 17}}, "-2": {"nearest_atoms_Å": {"Si": [2.29, 2.29, 2.29, 2.3]}, "guest_off_its_site_Å": 0.05, "largest_move_of_a_host_atom_Å": 0.14, "the_cell's_moment_μB": 3, "moment_on_the_guest_μB": 2.2, "highest_filled_orbital": {"eV": 0.35, "percent_on_the_guest": 13}, "lowest_empty_orbital": {"eV": 1.62, "percent_on_the_guest": 5}}}}, "DD-RSH-CAM": {"moments_and_shares": "Hirshfeld's and Voronoi's, in our DFT code", "nearest_atoms_of_the_replaced_atom_Å": {"Si": [2.4, 2.4, 2.41, 2.4]}, "by_charge": {"0": {"nearest_atoms_Å": {"Si": [2.41, 2.43, 2.45, 2.45]}, "guest_off_its_site_Å": 0.03, "largest_move_of_a_host_atom_Å": 0.07, "the_cell's_moment_μB": 1, "moment_on_the_guest_μB": 2.43, "highest_filled_orbital": {"eV": -0.2, "percent_on_the_guest": 5}, "lowest_empty_orbital": {"eV": 0.38, "percent_on_the_guest": 15}}, "-1": {"nearest_atoms_Å": {"Si": [2.37, 2.37, 2.41, 2.41]}, "guest_off_its_site_Å": 0.02, "largest_move_of_a_host_atom_Å": 0.06, "the_cell's_moment_μB": 2, "moment_on_the_guest_μB": 2.59, "highest_filled_orbital": {"eV": -0.1, "percent_on_the_guest": 14}, "lowest_empty_orbital": {"eV": 0.8, "percent_on_the_guest": 12}}, "-2": {"nearest_atoms_Å": {"Si": [2.36, 2.36, 2.37, 2.37]}, "guest_off_its_site_Å": 0.02, "largest_move_of_a_host_atom_Å": 0.06, "the_cell's_moment_μB": 3, "moment_on_the_guest_μB": 2.73, "highest_filled_orbital": {"eV": 0.3, "percent_on_the_guest": 11}, "lowest_empty_orbital": {"eV": 1.5, "percent_on_the_guest": 0}}}}}, "structure": {"host": {"relaxed_in": "r²SCAN", "relaxed_by": "our DFT code", "cell": {"a": 5.547}, "sites": [["Ge", "4a", 0, 0, 0], ["Si", "4c", 0.25, 0.25, 0.25]], "starting_structure": "a calculated one from the Materials Project"}, "defect_in_r²SCAN": {"supercell_vectors_Å": [[-8.32, 0.0, 8.32], [0.0, 8.32, 8.32], [-8.32, 8.32, 0.0]], "the_16_nearest_atoms_from_the_guest_by_charge_Å": {"+1": [["Si", -1.24, 1.37, -1.27], ["Si", 1.25, 1.38, 1.26], ["Si", 1.34, -1.2, -1.38], ["Si", -1.35, -1.2, 1.36], ["Ge", 2.75, -2.64, 0.0], ["Ge", -2.77, -2.64, -0.02], ["Ge", 0.0, -2.65, 2.77], ["Ge", -0.02, -2.65, -2.79], ["Ge", 2.73, 0.13, 2.73], ["Ge", -2.74, 0.13, -2.76], ["Ge", -2.79, 0.15, 2.78], ["Ge", 2.78, 0.14, -2.8], ["Ge", -2.74, 2.85, 0.01], ["Ge", 2.74, 2.86, -0.04], ["Ge", -0.04, 2.86, 2.74], ["Ge", 0.03, 2.86, -2.76]], "0": [["Si", 1.33, 1.18, 1.34], ["Si", -1.32, 1.21, -1.34], ["Si", 1.31, -1.28, -1.29], ["Si", -1.28, -1.28, 1.32], ["Ge", 2.75, 2.71, 0.01], ["Ge", -2.75, 2.71, -0.02], ["Ge", 0.01, 2.71, 2.76], ["Ge", -0.01, 2.72, -2.76], ["Ge", -2.74, -2.75, 0.0], ["Ge", 0.01, -2.75, -2.75], ["Ge", 2.76, -2.75, 0.0], ["Ge", 0.0, -2.75, 2.76], ["Ge", -2.76, 0.02, 2.77], ["Ge", 2.77, 0.02, -2.77], ["Ge", -2.78, -0.01, -2.79], ["Ge", 2.8, -0.02, 2.79]], "-1": [["Si", 1.25, -1.33, -1.27], ["Si", -1.26, -1.33, 1.26], ["Si", -1.29, 1.32, -1.29], ["Si", 1.28, 1.33, 1.3], ["Ge", 2.71, 0.04, -2.73], ["Ge", -2.73, 0.04, 2.72], ["Ge", 2.74, -2.74, -0.03], ["Ge", 2.74, 0.07, 2.74], ["Ge", -0.03, -2.74, 2.75], ["Ge", -2.76, -2.74, 0.01], ["Ge", -2.75, 0.07, -2.75], ["Ge", 0.01, -2.74, -2.76], ["Ge", 2.74, 2.79, 0.02], ["Ge", -2.75, 2.78, -0.03], ["Ge", -0.04, 2.79, -2.75], ["Ge", 0.02, 2.79, 2.74]], "-2, not settled": [["Si", -1.25, 1.32, -1.25], ["Si", 1.25, 1.33, 1.25], ["Si", 1.3, -1.22, -1.32], ["Si", -1.32, -1.22, 1.3], ["Ge", 2.75, -2.68, -0.04], ["Ge", -0.05, -2.68, 2.75], ["Ge", 0.03, -2.69, -2.76], ["Ge", -2.76, -2.69, 0.03], ["Ge", 2.73, 0.11, 2.73], ["Ge", -2.74, 0.11, -2.74], ["Ge", -2.77, 0.05, 2.76], ["Ge", 2.76, 0.05, -2.77], ["Ge", 0.02, 2.8, 2.74], ["Ge", 2.74, 2.8, 0.02], ["Ge", -2.75, 2.8, -0.03], ["Ge", -0.03, 2.8, -2.74]]}}}, "notes": {"on all the methods": ["Charges from +1 to −3 were calculated, in a supercell of 54 atoms whose images lie 11.8 Å apart. There, at one mean-value k-point, away from Γ, VASP relaxed 54 defect structures with PBEsol, and then, with r²SCAN, the best at each charge that the defect held. A relaxation stops, often at its first step in the second functional, once it is predicted to gain under 4 meV more in the first or 8 meV in the second (16 after its first step), and that gain is counted. One that runs out of steps may have up to 50 meV left. The size correction (after Kumagai and Oba) uses a static permittivity of 13.0. Of the structures in PBEsol, 28 began from random distortions, at charges of +1, 0, −1, −2 and −3, and two of these came to no usable end. Where PBEsol left other forms near the best there, the lowest few were relaxed in r²SCAN too. That stage found no clearly lower state that is counted. At the end the best structure was also tried with the net moment that a hybrid had found in a first pass: 2 μB at −1 and 3 μB at −2. Each was relaxed in r²SCAN in the first supercell and, if it was sound there, in the larger one, which decides. That lowered r²SCAN's own state by 0.18 eV at −1 and 0.19 eV at −2. No such find was supplied at other charges, whose changes in the larger supercell stay as they were.", "Only the nearest neighbours are listed, so longer bonds may be left out.", "Every value leaves out spin–orbit coupling, which in r²SCAN narrows the host's gap by 0.06 eV (7%).", "The host was relaxed with its symmetry kept. On a coarser k-mesh that both codes took, VASP's gap with the supercell's PAW files differs from our DFT code's in HSE06 by +0.009 eV (+0.9%), and in DD-RSH-CAM by +0.058 eV (+5.8%). The conduction-band bottom is set by our DFT code's gap, so depths below it from VASP's cells would change by as much against VASP's own.", "DD-RSH-CAM's share of exact exchange comes from the electronic permittivity in r²SCAN, and wasn't made self-consistent. Fitted to the screening in the random-phase approximation on r²SCAN's bands, its inverse range is 1.22 Å⁻¹.", "The search can still miss a lower structure. In 91 settled defects of a random sample, twelve further random starting structures at each charge that they held lowered the least energy at some Fermi level by over 0.1 eV in 11, in r²SCAN's first supercell. The median of those falls was 0.4 eV (17% of the gap), and the largest 1.9 eV. Counting unstable charges too, 27 of 424 states fell by over 0.1 eV. This record's values include no such further random structures.", "To scale any error here, 0.1 eV is 9.1% of this crystal's gap in HSE06. The tests and other runs of ours that the methods' notes cite mostly used earlier builds of the programs."], "on r²SCAN": ["Aligned by the mean electrostatic potential, HSE06's valence-band top lies 0.21 eV below r²SCAN's, and its conduction-band bottom 0.11 eV above r²SCAN's, whose gap is 0.78 eV with the supercell's settings. Unless it is said below, a deep level stays put while those edges move, so its depth changes by that edge's shift.", "With r²SCAN, VASP also relaxed the states that are stable or nearly so in a larger supercell, of 128 atoms whose images lie 15.7 Å apart, and corrected them likewise. That changed their energies by −0.06 eV at +1, +0.15 eV at 0, +0.21 eV at −1 and +0.01 eV at −2. In that cell they and the perfect crystal were last relaxed with four k-points in place of one, which by itself changed their energies by up to 0.31 eV, except that a state with a trapped or a widely spread carrier kept one, and takes that change from a state without it. The results include those changes, while the structures and the relaxation that follows a capture are the first cell's. Any other charge takes the change of the nearest one that was repeated. Counting from the valence-band top, the first cell alone gave (0/−1) at 0.45 eV. A still larger cell might move (+1/0), (−1/−2) and the formation energy by up to as much again, either way.", "At a charge of −1, with two unpaired electrons and 78% of the atoms' spin on one Co, it has 4 Si at 2.22 to 2.26 Å, where Ge had 4 Si at 2.40 Å. At a charge of −2, with three unpaired electrons and 73% of the atoms' spin on one Co, it has 4 Si at 2.22 Å, where Ge had 4 Si at 2.40 Å. At a charge of 0, with one unpaired electron and 76% of the atoms' spin on one Co, it has 4 Si at 2.24 Å, where Ge had 4 Si at 2.40 Å. At a charge of +1, it has 4 Si at 2.25 Å, where Ge had 4 Si at 2.40 Å.", "These energies put the crystal 14 meV per atom above its competing phases of other formulas, which is within the functional's error, so it is taken as level with them, which narrows the chemical potentials' range or fixes them.", "At a charge of 0 the defect can capture an electron from the conduction-band bottom, which frees 0.59 eV. The atoms then move, by 2.3 amu^½ Å in mass-weighted distance, and give 0.17 eV to phonons. By the forces that set off that motion, the phonons' mean energy is 32 meV. Any error in HSE06's gap passes into these energies. This isn't the light of a transition within Co's own d or f shells, which wasn't calculated. In our tests of an earlier version of this method in GaN, emission peaks were 0.15 to 0.9 eV too low, or 4 to 26% of its gap. In r²SCAN a larger supercell with four k-points makes the relaxation energy 53% lower. With those four the defect's level is a partly filled band, which can hide a real Jahn–Teller distortion, so that cell's value may itself be too low. Neither cell's value is known to be right. This capture's own is the first cell's, so it and the distance, Huang–Rhys factor, barrier and emission that go with it can't be trusted. The zero-phonon line doesn't depend on it.", "Where Co has a partly filled d or f shell, its levels are less sure, since r²SCAN misplaces such a shell. The spin isn't settled, since in the first supercell, with one unpaired electron the charge of −2 lies only about 0.01 eV higher than with three. That near the conduction-band bottom, and at so high a charge, (−1/−2) may not lie in the gap at all, given the error of the correction for the cell's size.", "The level (+1/0) lies inside r²SCAN's own valence band, and would leave the gap if it moved with that edge to HSE06's. The level (+1/0) lies so near the valence-band top that the charge +1 may not be stable.", "The chemical potentials rest on energies at 0 K in r²SCAN, by our DFT code, of the elements, the host and any competing phases, each relaxed within its symmetry and searched for lower magnetic states in small cells. Those phases were picked from lists of known and predicted crystals by earlier calculations and learned potentials' estimates, so one may have been missed. Unmeasured cells that seem to be only the host with a little of the guest weren't counted."], "on HSE06": ["Our DFT code then relaxed the perfect cell and nine of the defect's structures in HSE06, on the same lattice. The perfect cell's atoms hardly moved. The valence-band top is the perfect cell's highest level, moved by HSE06's step from its k-point to the true top, and the gap of 1.1 eV is HSE06's by our DFT code.", "At each structure's end our DFT code searched for a lower electronic state, with the net spin free. The atoms were held in that search, so it can miss a state that is lower only once they have moved. At a charge of +1 the state that counts is that search's, with opposed moments and no net spin, and lies 0.25 eV below the state with no net spin from which the search began, which is part of its gain on relaxing.", "With r²SCAN, VASP also relaxed the states that are stable or nearly so in a larger supercell, of 128 atoms whose images lie 15.7 Å apart, and corrected them likewise. That changed their energies by −0.06 eV at +1, +0.15 eV at 0, +0.21 eV at −1 and +0.01 eV at −2. In that cell they and the perfect crystal were last relaxed with four k-points in place of one, which by itself changed their energies by up to 0.31 eV, except that a state with a trapped or a widely spread carrier kept one, and takes that change from a state without it. HSE06 wasn't run in that cell, and its energies at those charges are given the same changes. A still larger cell might move a level by up to as much again, either way. Any other charge takes the change of the nearest one that was repeated.", "As the Fermi level rises through the gap, the defect's charge goes from 0 to −1, then −2. (0/−1) lies 0.32 eV above the valence-band top and 0.77 eV below the conduction-band bottom. (−1/−2) lies 0.73 eV above the valence-band top and 0.36 eV below the conduction-band bottom. No positive state was found to be stable in the gap (though the crossing (+1/0) lies only 0.11 eV inside the valence band).", "Counting from the valence-band top, the study from r²SCAN's energies, in the same gap, has (+1/0) at 0.06 eV; (0/−1) at 0.51 eV; (−1/−2) at 0.93 eV.", "At a charge of −1, with two unpaired electrons and 80% of the atoms' spin on one Co, it has 4 Si at 2.30 Å, where Ge had 4 Si at 2.40 Å. At a charge of 0, with one unpaired electron and 68% of the atoms' spin on one Co, it has 4 Si at 2.34 Å, where Ge had 4 Si at 2.40 Å. At a charge of −2, with three unpaired electrons and 73% of the atoms' spin on one Co, it has 4 Si at 2.29 Å, where Ge had 4 Si at 2.40 Å.", "The defect's own relaxation in HSE06 gained 0.28 eV at +1, 0.15 eV at 0, 0.12 eV at −1, 0.12 eV at −2 and 0.09 eV at −3.", "At a charge of −2 the defect can capture a hole from the valence-band top, which frees 0.73 eV. The atoms then move, by 1.6 amu^½ Å in mass-weighted distance, and give 0.11 eV to phonons. By the forces that set off that motion, the phonons' mean energy is 36 meV. Any error in HSE06's gap passes into these energies. This isn't the light of a transition within Co's own d or f shells, which wasn't calculated. This hybrid's light, as it's calculated here, wasn't checked against measurement. In r²SCAN a larger supercell with four k-points makes the relaxation energy 64% lower. With those four the defect's level is a partly filled band, which can hide a real Jahn–Teller distortion, so that cell's value may itself be too low. Neither cell's value is known to be right. This capture's own is the first cell's, so it and the distance, Huang–Rhys factor, barrier and emission that go with it can't be trusted. The zero-phonon line doesn't depend on it.", "Where Co has a partly filled d or f shell, its levels are less sure, since its starting structures and spins come from semilocal functionals, and a hybrid too can misplace such a shell."], "on DD-RSH-CAM": ["Our DFT code then relaxed the perfect cell and ten of the defect's structures in DD-RSH-CAM, on the same lattice. The perfect cell's atoms hardly moved. The valence-band top is the perfect cell's highest level, moved by DD-RSH-CAM's step from its k-point to the true top, and the gap of 1.0 eV is DD-RSH-CAM's by our DFT code. DD-RSH-CAM's share of exact exchange falls from 100% at short range to 8% at long range, which is the inverse of the crystal's electronic permittivity, and is half way between at 0.4 Å.", "At each structure's end our DFT code searched for a lower electronic state, with the net spin free. The atoms were held in that search, so it can miss a state that is lower only once they have moved. At a charge of +1 it found a state 0.13 eV lower, with a net moment of 2.0 μB, which isn't counted, since a carrier is in a band or a wide orbital there, which gains too much by exchange with itself in so small a cell. At a charge of −1 the state that counts is that search's, with two unpaired electrons, and lies 2.32 eV below the state with no net spin from which the search began, which is part of its gain on relaxing. At a charge of −2 the state that counts is that search's, with three unpaired electrons, and lies 0.95 eV below the state with one unpaired electron from which the search began, which is part of its gain on relaxing. At a charge of −3 the state that counts is that search's, with two unpaired electrons, and lies 1.74 eV below the state with no net spin from which the search began, which is part of its gain on relaxing.", "At a charge of +1 the defect was also relaxed from the structure and spin that it has in HSE06, which gave the state that counts, whose gain on relaxing is from there.", "With r²SCAN, VASP also relaxed the states that are stable or nearly so in a larger supercell, of 128 atoms whose images lie 15.7 Å apart, and corrected them likewise. That changed their energies by −0.06 eV at +1, +0.15 eV at 0, +0.21 eV at −1 and +0.01 eV at −2. In that cell they and the perfect crystal were last relaxed with four k-points in place of one, which by itself changed their energies by up to 0.31 eV, except that a state with a trapped or a widely spread carrier kept one, and takes that change from a state without it. DD-RSH-CAM wasn't run in that cell, and its energies at those charges are given the same changes. A still larger cell might move a level by up to as much again, either way. Any other charge takes the change of the nearest one that was repeated.", "As the Fermi level rises through the gap, the defect's charge goes from 0 to −1, then −2. (0/−1) lies 0.31 eV above the valence-band top and 0.70 eV below the conduction-band bottom. (−1/−2) lies 0.67 eV above the valence-band top and 0.34 eV below the conduction-band bottom. No positive state was found to be stable in the gap (though the crossing (+1/0) lies only 0.20 eV inside the valence band).", "Counting from the valence-band top, the study from r²SCAN's energies, in HSE06's gap of 1.1 eV, has (+1/0) at 0.06 eV; (0/−1) at 0.51 eV; (−1/−2) at 0.93 eV. That puts (+1/0) 1.03 eV, (0/−1) 0.59 eV and (−1/−2) 0.16 eV below HSE06's conduction-band bottom.", "At a charge of −1, with two unpaired electrons and 80% of the atoms' spin on one Co, it has 4 Si at 2.37 to 2.41 Å, where Ge had 4 Si at 2.40 Å. At a charge of 0, with one unpaired electron and 63% of the atoms' spin on one Co, it has 4 Si at 2.41 to 2.45 Å, where Ge had 4 Si at 2.40 Å. At a charge of −2, with three unpaired electrons and 91% of the atoms' spin on one Co, it has 4 Si at 2.37 Å, where Ge had 4 Si at 2.40 Å.", "The defect's own relaxation in DD-RSH-CAM gained 0.16 eV at +1, 0.80 eV at 0, 2.52 eV at −1, 1.35 eV at −2 and 1.96 eV at −3.", "At a charge of −2 the defect can capture a hole from the valence-band top, which frees 0.67 eV. The atoms then move, by 1.5 amu^½ Å in mass-weighted distance, and give 0.13 eV to phonons. By the forces that set off that motion, the phonons' mean energy is 38 meV. Any error in DD-RSH-CAM's gap passes into these energies. This isn't the light of a transition within Co's own d or f shells, which wasn't calculated. This hybrid's light, as it's calculated here, wasn't checked against measurement. In r²SCAN a larger supercell with four k-points makes the relaxation energy 64% lower. With those four the defect's level is a partly filled band, which can hide a real Jahn–Teller distortion, so that cell's value may itself be too low. Neither cell's value is known to be right. This capture's own is the first cell's, so it and the distance, Huang–Rhys factor, barrier and emission that go with it can't be trusted. The zero-phonon line doesn't depend on it.", "Where Co has a partly filled d or f shell, its levels are less sure, since its starting structures and spins come from semilocal functionals, and a hybrid too can misplace such a shell."]}, "run_times": ["HSE06 single point, with a search for lower states, in our DFT code (54 atoms): 17 s on one H200.", "HSE06 relaxation, with a search for lower states, in our DFT code, 9 runs (54 atoms): 9 to 38 s each on one H200.", "HSE06 band edges of the host in our DFT code (2 atoms): 6 s on 16 vCPUs (AMD EPYC).", "HSE06 relaxation, with a search for lower states, in our DFT code (54 atoms): 29 s on one H100.", "DD-RSH-CAM single point, with a search for lower states, in our DFT code (54 atoms): 19 s on one H100.", "DD-RSH-CAM relaxation, with a search for lower states, in our DFT code, 11 runs (54 atoms): 12 to 91 s each on one H200.", "DD-RSH-CAM band edges of the host in our DFT code (2 atoms): 13 s on 16 vCPUs (AMD EPYC).", "HSE06 single point, with a search for lower states, in our DFT code (54 atoms): 1,024 s on 8 vCPUs (Intel Xeon).", "DD-RSH-CAM single point, with a search for lower states, in our DFT code (54 atoms): 610 s on 8 vCPUs (AMD EPYC).", "DD-RSH-CAM relaxation, with a search for lower states, in our DFT code (54 atoms): 1,481 s on 8 vCPUs (AMD EPYC).", "HSE06 single point of a reference in our DFT code, 2 runs (2 atoms): 22 to 239 s each on 8 vCPUs (AMD EPYC).", "r²SCAN single point, with a search for lower states, in our DFT code, 5 runs (54 atoms): 62 to 127 s each on 8 vCPUs (AMD EPYC, Intel Xeon).", "r²SCAN single point of a reference in our DFT code, 2 runs (2 atoms): 3 to 28 s each on 8 vCPUs (AMD EPYC).", "G₀W₀ of the host in our DFT code (2 atoms): 8 s on 16 vCPUs (AMD EPYC).", "G₀W₀ of a doped supercell in our DFT code (54 atoms): 117 s on 16 vCPUs (Intel Xeon)."]}